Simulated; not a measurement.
{"formula": "Ru2TiGe", "space_group": "Fm-3m", "property": "the formation energy and the cohesive energy", "method": {"name": "the RPA on formation and cohesion, starting from the crystal as relaxed in r²SCAN", "program": "VASP 6.6.1", "as_run": ["VASP calculated the energy by the RPA, with exact exchange, on r²SCAN's orbitals, for the structure that r²SCAN relaxed, and moved no atom."], "by_quantity": ["formation energy: RPA; from hcp Ti", "cohesive energy: RPA"], "in_general": "Exact exchange plus correlation in the random-phase approximation (RPA), on r²SCAN's orbitals, for the relaxed crystal, its elements and most free atoms, without vibrations. It takes metals and magnets. In our tests it missed 41 measured formation enthalpies by 0.05 eV per atom on average, and r²SCAN by 0.07. Twelve light insulators' cohesive energies were 0.1 to 0.4 eV per atom below the measurements in Goldzak et al. (2022). VASP gives the exchange and correlation energies. In a second check, our DFT code repeats them for the crystal and most elements, but no free atom. Our own scripts combine and extrapolate runs with several cutoffs, k-meshes, boxes and frozen cores.", "caveats": ["The error is judged from the changes with the k-mesh and from tests against a second program. The cohesive energy's error also has an allowance for the free atoms, which is largest, and partly a guess, for an open d shell. Both errors leave out the RPA's own error.", "The RPA's orbitals, r²SCAN's and not PBEsol's, were chosen here partly because they matched measured energies and volumes slightly better, in tests that may have included this crystal."]}, "notes": ["VASP calculated the energy by the RPA, with exact exchange, on r²SCAN's orbitals, for the structure that r²SCAN relaxed, and moved no atom.", "The exact exchange has a correction for the frozen outer core of Ge, from separate runs with and without those shells in the valence.", "The error is judged from the changes with the k-mesh and from tests against a second program. The cohesive energy's error also has an allowance for the free atoms, which is largest, and partly a guess, for an open d shell. Both errors leave out the RPA's own error. Between two forms of one formula the elements cancel, which usually leaves an error of 0.01 to 0.025 eV per atom. The calculations went as far as 125 k-points for Ru₂TiGe, with reduced cutoffs on the finest mesh."], "values": {"formation_energy_by_the_RPA_in_eV_per_atom": "-0.74 (from hcp Ti)", "cohesive_energy_by_the_RPA_in_eV_per_atom": 6.14}, "structure": {"cell": {"a": 6.039}, "sites": [["Ru", "8c", 0.25, 0.25, 0.25], ["Ti", "4a", 0, 0, 0], ["Ge", "4b", 0.5, 0.5, 0.5]], "relaxed_in": "r²SCAN", "starting_structure": "a calculated one from the Materials Cloud three-dimensional crystals database, as copied in the data set Massive Atomic Diversity"}, "notes_on_the_results": {"notes": ["Formation energy by the RPA: −0.74 ± 0.03 eV per atom, from hcp Ru (space group P6_3/mmc), hcp Ti (space group P6_3/mmc) and Ge (space group Fd-3m), whose energies were found beforehand. Solid Ru, Ti and Ge are as r²SCAN+rVV10 relaxed them.", "r²SCAN itself gives a formation energy of −0.764 eV per atom, from ω-Ti (space group P6/mmm, lower in r²SCAN than its usual form).", "Cohesive energy by the RPA: 6.14 ± 0.21 eV per atom, from free atoms, without zero-point motion. For comparison, it gives 6.6 ± 0.3 for hcp Ru, 4.6 ± 0.6 for hcp Ti and 3.87 for Ge, in eV per atom.", "r²SCAN itself gives a cohesive energy of 6.05 eV per atom. On the same structure as the RPA, exact exchange alone gives 0.4 eV per atom."], "on_the_method": {"uncertainty_of_the_calculation": {"formation energy": "0.03 eV per atom", "cohesive energy": "0.21 eV per atom"}}}, "run_times": {"this_calculation": ["Choice of k-meshes: 1 s on 4 vCPUs (Intel Xeon).", "VASP, r²SCAN ground state (4 atoms, 18×18×18 k-mesh): 1.9 min on 16 vCPUs (AMD EPYC).", "VASP, RPA@r²SCAN total energy with its ground state (4 atoms, 3×3×3 k-mesh, 460 eV cutoff, all bands, 307 eV response cutoff): 7.8 min on 16 vCPUs (AMD EPYC).", "VASP, EXX@r²SCAN energy with its ground state, 2 runs (4 atoms, 3×3×3 k-mesh): 30 to 33 s each on 16 vCPUs (AMD EPYC).", "VASP, RPA@r²SCAN total energy at reduced cutoffs with its ground state, 3 runs (4 atoms, 380 eV cutoff, bands to 220 eV, 150 eV response cutoff): from 77 s (3×3×3 k-mesh) to 15 min (5×5×5 k-mesh) on 16 vCPUs, summing to 23 min.", "Together these used 9.1 vCPU-hours."]}}